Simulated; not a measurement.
{"formula": "CuFeCr4Se8", "space_group": "F-43m", "property": "effective masses", "method": {"name": "r²SCAN without spin–orbit coupling or phonons, as the bare bands' conductivity masses, averaged over each edge's carriers at 300 K", "program": "The DFT code and BoltzTraP2 26.3.1", "known_error": "Our tests don't cover masses that fail their checks, or that are from a gap under 0.1 eV."}, "notes": ["Carrier masses, by BoltzTraP2 on the DFT code's bands in r²SCAN without spin–orbit coupling, whose gap is 0.10 eV. They are averaged over the carriers in all of a band edge's valleys at 300 K, with one relaxation time. The figures in these notes are only a guide, and aren't given as values.", "The remaining notes are on the crystal's structure and ground state.", "r²SCAN's large moments can open a gap in a chalcogenide or pnictide of Fe, Co or Ni that is really a metal, as FeSe is, though a real gap may also be over twice as wide.", "r²SCAN can choose the wrong magnetic order, or give one to a crystal that really has none."], "caution": "Some of these results are doubtful; see the notes after them.", "structure": {"cell": {"a": 10.448}, "sites": [["Cu", "4a", 0, 0, 0], ["Fe", "4c", 0.25, 0.25, 0.25], ["Cr", "16e", 0.6271, 0.6271, 0.6271], ["Se", "16e", 0.3826, 0.3826, 0.3826], ["Se", "16e", 0.8671, 0.8671, 0.8671]], "relaxed_in": "r²SCAN", "starting_structure": "a calculated one from the Materials Project"}, "values": {"electron_mass_mₑ": null, "hole_mass_mₑ": null}, "ground_state": {"method": "r²SCAN", "program": "dft", "energy_above_hull_meV_per_atom": 0, "magnetic_order": "ferrimagnetic"}, "notes_on_the_results": {"notes": ["Electrons, whose edge lies at Γ: 3.97 mₑ in all directions. Their density-of-states mass, that of one band with both spins which would hold as many carriers as all their valleys do, is 3.83 mₑ. Two bands of one spin meet at the edge. The other spin's edge lies about 0.78 eV higher.", "Holes, whose edge lies at Γ: 0.57 mₑ in all directions. Their density-of-states mass, that of one band with both spins which would hold as many carriers as all their valleys do, is 0.88 mₑ. Three bands of one spin meet at the edge. The other spin's edge lies about 0.45 eV lower.", "With a gap under 0.1 eV the masses are unsure, since a slight error in the levels could close it, or change a light mass greatly."]}, "run_times": {"this_property": ["r²SCAN single point with band energies, 6 runs (14 atoms, 7×7×7 k-mesh, spin-polarised): from 25 s (bands at 16 k-points) to 95 s (bands at 320 k-points) on 16 vCPUs (AMD EPYC), summing to 5.7 min.", "BoltzTraP2, band interpolation and Boltzmann transport (14 atoms, 10 bands, 289 irreducible k-points): 9 s on 4 vCPUs (Intel Xeon).", "Together these used 92 vCPU-minutes."]}}